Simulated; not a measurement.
{"formula": "CaRhSbO6", "space_group": "P-31c", "property": "relaxed structure and formation energy", "method": {"name": "r²SCAN", "program": "dft", "known_error": "On oxides and halides in our tests, it missed measured formation enthalpies by 0.07 eV per atom and volumes by 1% on average. Its competing phases and elements may have used any of our builds. Put on one zero, their energies agreed within 0.13 meV per atom in nine of ten, but about one magnetic run in fifty ended in another state."}, "notes": ["A learned potential took the relaxation's first steps, and DFT finished it. No distortion of lower symmetry was looked for, except any that an order of spins or orbitals brings, so the crystal may be unstable against one.", "The values with spin–orbit coupling rest on a further run, with no atom moved and the spins started along c. All the others leave it out.", "The hull is built from a list of measured and predicted phases of these elements, in the same method. Most of those were relaxed by a learned potential and then loosely by DFT, which in a few left the potential's cell as it was.", "In our tests the cohesive energies of 22 transition metals missed by 0.4 eV per atom on average, and a compound carries its elements' errors in proportion.", "The formation energy is relative to fcc Ca, fcc Rh, rhombohedral Sb and O₂ molecules.", "Our list of phases has no other structure of this formula, so none was compared.", "Without a U, r²SCAN can turn an insulating oxide or halide with moments into a metal.", "The magnetic orders were compared without spin–orbit coupling, which is strong on Rh, and can change which is lowest.", "r²SCAN can give a metal moments that are too large, or that the real one lacks, and can choose the wrong order."], "caution": "Some of these results are doubtful; see the notes after them.", "structure": {"cell": {"a": 5.205, "c": 10.005}, "sites": [["Ca", "2b", 0, 0, 0], ["Rh", "2c", "1/3", "2/3", 0.25], ["Sb", "2d", "2/3", "1/3", 0.25], ["O", "12i", 0.0052, 0.3676, 0.1429]], "relaxed_in": "r²SCAN", "before_relaxation": {"source": "a calculated one from the Alexandria database", "space_group": "P-31c", "cell": {"a": 5.278, "c": 10.13}, "sites": [["Ca", "2b", 0, 0, 0], ["Rh", "2c", "1/3", "2/3", 0.25], ["Sb", "2d", "2/3", "1/3", 0.25], ["O", "12i", 0.0044, 0.3663, 0.1426]]}}, "values": {"formation_energy_eV_per_atom": -1.66, "energy_above_hull_meV_per_atom": 102, "cohesive_energy_eV_per_atom": 4.67, "band_gap_eV": 0.0, "states_at_fermi_level_per_eV_per_atom": 0.21, "unenhanced_sommerfeld_coefficient_mJ_per_K2_per_mol_of_atoms": 0.48, "density_g_per_cm3": 5.1, "volume_Å3_per_atom": 13.04, "magnetic_order": "ferromagnetic", "kind_of_order_is_decided_in_this_method": false, "net_moment_μB_per_formula_unit": 2.0, "formation_energy_with_spin_orbit_eV_per_atom": -1.657, "band_gap_with_spin_orbit_eV": 0.0, "states_at_fermi_level_with_spin_orbit_per_eV_per_atom": 0.21, "dimensions_of_bonding": 3, "is_polar": false, "nearest_neighbours_Å": {"Rh–O": 1.96, "Sb–O": 1.99, "Ca–O": 2.38}, "neighbours": {"Ca": "6 O at 2.38 Å [CaO₆ octahedron]", "Rh": "6 O at 1.96 Å [RhO₆ octahedron, angles 82 to 93°]", "Sb": "6 O at 1.99 Å [SbO₆ octahedron, angles 80 to 94°]", "O": "1 Rh at 1.96 Å, 1 Sb at 1.99 Å (Rh–O–Sb 99°) and 1 Ca at 2.38 Å"}, "shortest_distances_of_other_pairs_Å": {"Rh–Sb": 3.0, "Ca–Rh": 3.91, "Ca–Sb": 3.91}, "lowest_mixture_of_other_formulas": [{"formula": "Ca2Sb2O7", "space_group": "Imma", "share_of_atoms": 0.611, "formation_energy_eV_per_atom": -2.36, "structure_is_from": "the Materials Project"}, {"formula": "RhO2", "space_group": "P4_2/mnm", "share_of_atoms": 0.333, "formation_energy_eV_per_atom": -0.956, "structure_is_from": "the Materials Project"}, {"formula": "O2", "space_group": "C2/m", "share_of_atoms": 0.056, "formation_energy_eV_per_atom": -0.028, "structure_is_from": "the Materials Project"}], "energy_above_that_mixture_meV_per_atom": 102}, "notes_on_the_results": {"notes": ["The states at the Fermi level are averaged over about 0.1 eV. Its bands overlap so little that this average may be what gives it most of them, so they and the Sommerfeld coefficient are only rough.", "Through its 6 O, Ca shares corners with 6 Rh and 6 Sb. Through its 6 O, Rh shares edges with 3 Sb, and corners with 6 Ca. Through its 6 O, Sb shares edges with 3 Rh, and corners with 6 Ca.", "The magnetic order is undecided, since the lowest states are too close to rank with confidence.", "A distortion to a lower symmetry strains the crystal by up to 0.5% and shifts atoms by up to 0.02 Å, which is averaged out in the structure that is given. Before that averaging, Rh has 6 O (4 at 1.95 and 2 at 1.98 Å).", "It has no gap, as the valence and conduction bands overlap, by at least 0.16 eV.", "With spin–orbit coupling it has no gap, as the valence and conduction bands, of both spins together, overlap by at least 0.17 eV. Without it there is none, as they overlap by at least 0.16 eV. The two overlaps come from different k-points, so a change in them needn't all be the coupling's."]}, "run_times": {"relaxation_and_ground_state": ["The learned potential PET-MAD, first guess at the structure, which DFT may not use (18 atoms): 18 s on 4 vCPUs (AMD EPYC).", "r²SCAN single point, 3 runs (18 atoms): from 13 s (48 k-points, spin-polarised) to 17 s (108 k-points, spin-polarised, light settings) on 4 vCPUs (AMD EPYC), summing to 44 s.", "r²SCAN single point, 20 runs (spin-polarised): from 8 s (18 atoms, 150 k-points, light settings) to 57 s (36 atoms, 112 k-points) on 16 vCPUs (AMD EPYC), summing to 6.9 min.", "r²SCAN relaxation, 7 runs (spin-polarised): from 15 s (18 atoms, 196 k-points, 6 steps) to 87 s (36 atoms, 80 k-points, 10 steps) on 16 vCPUs (AMD EPYC), summing to 6.0 min.", "r²SCAN single point with band energies, 4 runs (18 atoms, 432 k-points, spin-polarised): from 30 s (bands at 19 k-points) to 56 s (bands at 268 k-points) on 16 vCPUs (AMD EPYC), summing to 2.7 min.", "r²SCAN single point with density of states (18 atoms, 108 k-points, 864-point k-mesh for the density of states, spin-polarised): 18 s on 16 vCPUs (AMD EPYC).", "r²SCAN+SOC single point with density of states (18 atoms, 108 k-points, 864-point k-mesh for the density of states): 2.0 min on 16 vCPUs (AMD EPYC).", "r²SCAN+SOC single point with band energies (18 atoms, 108 k-points, bands at 20 k-points): 41 s on 16 vCPUs (AMD EPYC).", "Together these used 5.0 vCPU-hours."]}}